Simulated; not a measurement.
{"formula": "K2MnBr4", "space_group": "P2_1/m", "property": "band gap", "method": {"name": "HSE06, without phonons or spin–orbit coupling", "program": "dft"}, "notes": ["Whether the gap is direct is judged in the zone of the magnetic cell, which is twice as large as the crystal's primitive cell and folds its bands.", "Excitations within a partly filled d shell can absorb light far below this gap.", "The remaining notes are on the crystal's structure and ground state.", "r²SCAN+U+rVV10 can choose the wrong magnetic order, or give one to a crystal that really has none."], "values": {"band_gap_eV": 4.88, "gap_type": "direct", "least_direct_gap_eV": 4.88, "sizes_of_the_largest_moments_within_atomic_spheres_μB": {"Mn": 4.4}}, "structure": {"cell": {"a": 7.398, "b": 7.396, "c": 8.925, "beta": 108.2}, "sites": [["K", "2e", 0.2182, 0.25, 0.0554], ["K", "2e", 0.2577, 0.25, 0.5639], ["Mn", "2e", 0.7687, 0.25, 0.1978], ["Br", "2e", 0.5761, 0.25, 0.3819], ["Br", "2e", 0.5804, 0.25, 0.9115], ["Br", "4f", -0.0025, 0.4937, 0.7415]], "relaxed_in": "r²SCAN+U+rVV10 (U = 1.7 eV on Mn)", "starting_structure": "a calculated one, made by putting other elements into a structure from the Materials Project or the Crystallography Open Database and relaxing it with the learned potential PET-OMat"}, "ground_state": {"method": "r²SCAN+U+rVV10", "program": "dft", "energy_above_hull_meV_per_atom": 34, "band_gap_eV": 4.25, "magnetic_order": "antiferromagnetic"}, "notes_on_the_results": {"on_the_method": {"known_error": "We have no test on such salts of divalent manganese, and in our tests on ten ionic halides without moments, to which it gave 4 to 6 eV, HSE06 was 1.1 to 2.6 eV narrower than the measured band gap."}}, "run_times": {"this_property": ["HSE06 single point with band energies (28 atoms, 9 k-points, bands at 7 k-points, spin-polarised): 74 s on 32 vCPUs (Intel Xeon)."]}}